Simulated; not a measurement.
{"formula": "Pt2Ag2Au3", "space_group": "C2/m", "property": "electric field gradients and quadrupole couplings", "method": {"name": "r²SCAN", "program": "dft", "known_error": "These runs use's own PAW data, which differ from the ground state's."}, "notes": ["The gradients are for atoms at rest. Vzz is the tensor's principal value of largest size. A coupling is the size of eQVzz/h, for the isotope's tabulated quadrupole moment Q (Stone, IAEA, INDC(NDS)-0833, 2021). A site's number counts its element's sites in the structure's order.", "Spin–orbit coupling is left out, which can move the gradients at and beside Pt and Au. In our tests it moved some heavy elements' by next to nothing, and Bi's in Bi₂Se₃ by over half.", "We haven't compared a gradient at Pt with measurement, so the known error doesn't cover it."], "caution": "Some of these results are doubtful; see the notes after them.", "values": {"sites": {"Pt": {"Vzz_1e21_V_per_m2": -1.72, "asymmetry": 0.36}, "Ag": {"Vzz_1e21_V_per_m2": 2.05, "asymmetry": 0.38}, "Au1": {"Vzz_1e21_V_per_m2": -9.04, "asymmetry": 0.39, "Vzz_axis": "at 13° to its shortest bond (to Pt)", "isotope": "197Au", "quadrupole_coupling_size_MHz": 120, "highest_NQR_line_MHz": 61.3}, "Au2": {"Vzz_1e21_V_per_m2": 4.51, "asymmetry": 0.1, "Vzz_axis": "at 50° to its shortest bond (to Pt)", "isotope": "197Au", "quadrupole_coupling_size_MHz": 59.6, "highest_NQR_line_MHz": 29.8}}}, "structure": {"cell": {"a": 9.019, "b": 4.114, "c": 6.371, "beta": 98.39}, "sites": [["Pt", "4i", 0.1417, 0, 0.4276], ["Ag", "4i", 0.4265, 0, 0.2901], ["Au", "2a", 0, 0, 0], ["Au", "4i", 0.2862, 0, 0.8497]], "relaxed_in": "r²SCAN", "starting_structure": "a calculated one from the Alexandria database"}, "ground_state": {"method": "r²SCAN", "program": "dft", "energy_above_hull_meV_per_atom": 46, "magnetic_order": "none"}, "notes_on_the_results": {"notes": ["By Löwdin's projections in the DFT code, Au1's d orbitals hold 9.76 electrons, and dxy + dx²−y² − (dxz + dyz)/2 − dz² is +0.03, with z along the axis of Vzz; Au2's d orbitals hold 9.76 electrons, and dxy + dx²−y² − (dxz + dyz)/2 − dz² is −0.01, with z along the axis of Vzz. These counts move charge from anions to cations, so they compare only between sites with like neighbours, and to about 0.03 electron. A positive imbalance makes Vzz more positive, but uneven p orbitals, which aren't counted, often outweigh it.", "The gradient at Pt is what is left of large parts that cancel.", "The gradient at Au1 and Au2 is less sure than the known error says. Those of linear gold(I) were 11 to 38% too small, and those of square-planar gold(III) up to 1.9 mm/s off, most of all where the measured one is near zero.", "At Pt and Ag, a coarser mesh of k-points may change the gradient by up to a quarter, or by 0.04 × 10²¹ V/m² where it is small."]}, "run_times": {"this_property": ["r²SCAN single point with electric field gradients (7 atoms, 3,520 k-points): 30 s on 16 vCPUs (Intel Xeon).", "r²SCAN single point with electric field gradients on a coarser k-mesh as a check (7 atoms, 1,600 k-points): 2.1 min on 4 vCPUs (Intel Xeon).", "r²SCAN single point (7 atoms, 784 k-points): 16 s on 16 vCPUs (AMD EPYC).", "Together these used 21 vCPU-minutes."]}}